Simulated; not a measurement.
{"formula": "Er2SiBr2", "space_group": "P-3m1", "property": "band gap", "method": {"name": "HSE06, without phonons or spin–orbit coupling", "program": "our DFT code", "known_error": "In our tests on six semiconductors with 4f electrons in the core, HSE06's gap was narrower than the measured one, mostly an edge of absorption, by 0.35 eV on average and by up to 0.6."}, "notes": ["Real 4f levels can lie within the gap, and absorb light below it.", "The remaining notes are on the crystal's structure and ground state.", "Er is calculated as trivalent, with its 4f electrons held in the core, so their moment and levels are left out. Its PAW file is pslibrary's, regenerated with an added f projector that was set by agreement with VASP."], "values": {"band_gap_eV": 0.26, "gap_type": "indirect", "valence_top_at": "Γ", "conduction_bottom_at": "M", "least_direct_gap_eV": 0.76, "least_direct_gap_at": "M"}, "structure": {"cell": {"a": 4.044, "c": 9.76}, "sites": [["Er", "2d", "1/3", "2/3", 0.1605], ["Si", "1a", 0, 0, 0], ["Br", "2d", "1/3", "2/3", 0.661]], "relaxed_in": "r²SCAN+rVV10", "starting_structure": "a calculated one, made by putting other elements into a structure from the Materials Project or the Crystallography Open Database and relaxing it with the learned potential PET-OMat"}, "ground_state": {"method": "r²SCAN+rVV10", "program": "our DFT code", "energy_above_hull_meV_per_atom": 0, "band_gap_eV": 0.05, "magnetic_order_without_4f_moments": "none"}, "run_times": {"this_property": ["Our DFT code, HSE06 single point with band energies, 2 runs (5 atoms, 144 k-points): 41 s (bands at 2 k-points) and 99 s (bands at 6 k-points) on 16 vCPUs."]}}